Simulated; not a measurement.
{"material": "BaAg5", "space_group": "P6/mmm (191)", "method": "Plane-wave PAW DFT in our DFT code, on a perfect, fully ordered crystal, which may really be disordered, or stable only at another pressure or temperature. The main method, r²SCAN, relaxed it at 0 K within its space group, and searched its primitive cell for a lower electronic or magnetic state. Its Fermi surface is in r²SCAN, PBEsol, LAK (the meta-GGA of Lebeda, Aschebrock and Kümmel), HSE06 and r²SCAN with spin–orbit coupling, all from that structure and any moments, with no further search. Spin–orbit coupling is left out unless it's named. The interpolated bands were cut into sheets at a row of energies, for a thermal mean at 295 K, and Chambers's formula was summed over the electrons' semiclassical orbits on them, without magnetic breakdown. Except in any section on phonons, the scattering isn't calculated. Every state is assumed to have either the same mean free path λ or the same relaxation time, whose size then cancels from the weak-field Hall coefficient. In r²SCAN, PBEsol, LAK, HSE06 and r²SCAN with spin–orbit coupling the sheets are the program's coarser ones, since the run with the usual ones failed. The Hall tensors for assumed scattering in r²SCAN, PBEsol, LAK, HSE06 and r²SCAN with spin–orbit coupling, at 295 K, and any bands' parts of them, come instead from further runs, in which our own code summed the weak-field limit of Chambers's formula over the sheets' triangles, with no orbits. Those sheets were cut at the usual accuracy, though in PBEsol, LAK and r²SCAN with spin–orbit coupling without the program's optional refinement.", "definitions": "The Hall tensor R is that of E = (R B) × J, and is negative for electrons. Its mean is a third of its trace. The Hall density is 1/|eR|, from that mean, and counts the carriers only for a single round pocket. ρλ is the resistivity times an equal path, and its mean is that of the mean conductivity. The Hall mobility is the size of the mean R over the mean resistivity, so in an anisotropic metal it mixes directions. It's left out where the anisotropy is extreme, or puts it above the mobility for every choice of axes. The ballistic conductance is per area of the named plane. x lies along a, y in the plane of a and b, and z at right angles to both.", "tests": "Our tests, as shares of a Hall tensor's largest component (or of 0.5e-10 m³/C, if that is more), for assumed scattering: in the main method, finer meshes and sheets moved about 4,000 metals' tensors at 0 K by a median 0.3%, about one in 100 by over 10%, and the worst by 56%. Our own sum over the triangles stands in for the orbits where the usual sheets failed, where ρλ differs over tenfold between directions, or where the tensors at 0 and 295 K lie very far apart. In PBEsol, VASP with BoltzTraP2 repeated 131 cells of up to 8 atoms within a median 2.5% for equal paths and 5% for equal times, though a tenth were over about 20% off, and the worst 73%. The finer settings moved the mean transverse magnetoresistance at 100 T nm by a median 0.3% of itself and up to 20%, where it's over 0.001%. HSE06's k-mesh is twice as coarse as the others', and neither it nor the phonons' meshes were tested.", "lab_check": "Our Hall coefficients missed their lab check, which was fixed beforehand for equal paths. In 15 nonmagnetic compounds at room temperature, two of them silicides and none an aluminide, the main method's differed from the measured ones by a median 59%, with one sign wrong, and 5 of 14 elements' signs were wrong too. For equal times the compounds' differed by 57%, with no sign wrong. With the phonons' own scattering they differed by 39%, with no sign wrong, in the 14 that gave a value. Most of the measurements are of films or were read off figures, and three doubtful ones were left out. Other studies of three of our worst misses, which we looked for only afterwards, differ from those used by up to tenfold and lie nearer to ours, so these figures may overstate our errors up to twofold.", "series": ["The Ag–Ba system: Hall coefficients", "Crystals in P6/mmm with 1 Ba and 2+3 X in the primitive cell: Hall coefficients"], "doubts": ["Some of these results are doubtful; see the notes after them."], "with_the_phonons'_scattering": "Its phonons weren't calculated, so its stability is unchecked too.", "Hall_coefficient_at_295_K_for_assumed_scattering_1e-10_m3_C": {"r²SCAN": {"equal_mean_free_paths": {"field along a": -1.07, "field along c": -6.17, "mean": -2.77}, "equal_relaxation_times": {"field along a": 0.758, "field along c": -4.89, "mean": -1.12}}, "PBEsol": {"equal_mean_free_paths": {"field along a": -1.63, "field along c": -5.57, "mean": -2.94}, "equal_relaxation_times": {"field along a": 0.659, "field along c": -5.25, "mean": -1.31}}, "LAK": {"equal_mean_free_paths": {"field along a": -1.24, "field along c": -7.37, "mean": -3.28}, "equal_relaxation_times": {"field along a": 0.732, "field along c": -7.43, "mean": -1.99}}, "HSE06": {"equal_mean_free_paths": {"field along a": -1.3, "field along c": -6.46, "mean": -3.02}, "equal_relaxation_times": {"field along a": 0.482, "field along c": -5.07, "mean": -1.37}}, "r²SCAN with spin–orbit coupling": {"equal_mean_free_paths": {"field along a": -1.62, "field along c": -6.15, "mean": -3.13}, "equal_relaxation_times": {"field along a": 0.4, "field along c": -4.09, "mean": -1.1}}}, "its_mean_for_equal_paths": {"sign": "All 5 methods with a value have it negative, though they share that assumption.", "range_across_methods_1e-10_m3_C": 0.51, "as_percent_of_their_mean_size": 17.0}, "from_that_mean": {"r²SCAN": {"sign": "as of electrons", "Hall_density_1e22_per_cm3": 2.25, "Hall_density_per_atom": 0.511, "Hall_mobility_for_each_nm_of_path_cm2_V_s": 1.91}, "PBEsol": {"sign": "as of electrons", "Hall_density_1e22_per_cm3": 2.12, "Hall_density_per_atom": 0.481, "Hall_mobility_for_each_nm_of_path_cm2_V_s": 2.04}, "LAK": {"sign": "as of electrons", "Hall_density_1e22_per_cm3": 1.9, "Hall_density_per_atom": 0.431, "Hall_mobility_for_each_nm_of_path_cm2_V_s": 2.18}, "HSE06": {"sign": "as of electrons", "Hall_density_1e22_per_cm3": 2.07, "Hall_density_per_atom": 0.469, "Hall_mobility_for_each_nm_of_path_cm2_V_s": 2.07}, "r²SCAN with spin–orbit coupling": {"sign": "as of electrons", "Hall_density_1e22_per_cm3": 1.99, "Hall_density_per_atom": 0.452, "Hall_mobility_for_each_nm_of_path_cm2_V_s": 2.11}}, "by_band_in_r²SCAN_for_equal_paths": {"about": "The bands near the Fermi level, upwards in energy, but for those with next to no part. Two that a screw axis sticks together on a face of the zone count as one.", "bands": [{"percent_of_the_conductivity": 5.9, "part_of_the_mean_Hall_coefficient_1e-10_m3_C": 2.41}, {"percent_of_the_conductivity": 78.4, "part_of_the_mean_Hall_coefficient_1e-10_m3_C": -2.52}, {"percent_of_the_conductivity": 15.7, "part_of_the_mean_Hall_coefficient_1e-10_m3_C": -2.67}]}, "magnetoresistance": {"about": "The rise of the resistivity in a field, in % and to no finer than 0.001, for equal paths. It depends only on the field times the path. A mean is over fields and currents along x, y and z. These values have no lab check.", "transverse_mean": {"r²SCAN": {"100 T nm": 4.0, "1000 T nm": 73.0}, "PBEsol": {"100 T nm": 3.9, "1000 T nm": 76.0}, "LAK": {"100 T nm": 4.2, "1000 T nm": 74.0}, "HSE06": {"100 T nm": 3.9, "1000 T nm": 70.0}, "r²SCAN with spin–orbit coupling": {"100 T nm": 3.7, "1000 T nm": 73.0}}, "longitudinal_mean": {"r²SCAN": {"100 T nm": 2.0, "1000 T nm": 32.0}, "PBEsol": {"100 T nm": 2.0, "1000 T nm": 32.0}, "LAK": {"100 T nm": 2.0, "1000 T nm": 34.0}, "HSE06": {"100 T nm": 2.0, "1000 T nm": 32.0}, "r²SCAN with spin–orbit coupling": {"100 T nm": 1.9, "1000 T nm": 32.0}}, "in_r²SCAN_at_100_T_nm": {"field along x": {"current along x": 2.3, "current along y": 5.6, "current along z": 2.9}, "field along y": {"current along x": 5.4, "current along y": 3.0, "current along z": 3.0}, "field along z": {"current along x": 3.5, "current along y": 3.5, "current along z": 0.77}}}, "Fermi_surface": {"r²SCAN": {"rho_lambda_1e-16_ohm_m2": {"along a": 21.0, "along c": 8.97, "mean": 14.5}, "mean_speed_1e5_m_s": 7.81, "ballistic_conductance_1e15_S_m2": {"(0001)": 0.679, "(10-10)": 0.393, "(11-20)": 0.415, "(10-11)": 0.596}}, "PBEsol": {"rho_lambda_1e-16_ohm_m2": {"along a": 20.1, "along c": 9.25, "mean": 14.5}, "mean_speed_1e5_m_s": 7.2, "ballistic_conductance_1e15_S_m2": {"(0001)": 0.66, "(10-10)": 0.404, "(11-20)": 0.424, "(10-11)": 0.593}}, "LAK": {"rho_lambda_1e-16_ohm_m2": {"along a": 22.7, "along c": 8.98, "mean": 15.0}, "mean_speed_1e5_m_s": 7.65, "ballistic_conductance_1e15_S_m2": {"(0001)": 0.676, "(10-10)": 0.371, "(11-20)": 0.39, "(10-11)": 0.58}}, "HSE06": {"rho_lambda_1e-16_ohm_m2": {"along a": 21.4, "along c": 8.89, "mean": 14.6}, "mean_speed_1e5_m_s": 8.82, "ballistic_conductance_1e15_S_m2": {"(0001)": 0.687, "(10-10)": 0.389, "(11-20)": 0.411, "(10-11)": 0.596}}, "r²SCAN with spin–orbit coupling": {"rho_lambda_1e-16_ohm_m2": {"along a": 21.7, "along c": 9.08, "mean": 14.8}, "mean_speed_1e5_m_s": 7.69, "ballistic_conductance_1e15_S_m2": {"(0001)": 0.671, "(10-10)": 0.383, "(11-20)": 0.404, "(10-11)": 0.585}}}, "at_0_K": {"Hall_coefficient_1e-10_m3_C": {"r²SCAN": {"equal_mean_free_paths": {"field along a": -0.992, "field along c": -5.12, "mean": -2.37}, "equal_relaxation_times": {"field along a": 0.507, "field along c": -5.06, "mean": -1.35}}}, "largest_change_of_a_component_with_finer_meshes_and_sheets_in_r²SCAN": {"equal_mean_free_paths": {"1e-10_m3_C": 0.007, "percent_of_the_largest_component": 0.1}, "equal_relaxation_times": {"1e-10_m3_C": 0.013, "percent_of_the_largest_component": 0.3}}}, "copper_calculated_likewise": {"Hall_coefficient_at_295_K_1e-10_m3_C": {"with_the_phonons'_scattering": {"r²SCAN": -0.399, "PBEsol": -0.389, "RPBE": -0.477}, "equal_mean_free_paths": {"r²SCAN": -0.357, "PBEsol": -0.358, "LAK": -0.35, "HSE06": -0.375}, "equal_relaxation_times": {"r²SCAN": -0.452, "PBEsol": -0.453, "LAK": -0.444, "HSE06": -0.472}}, "transverse_magnetoresistance_at_100_T_nm_percent": {"r²SCAN": 0.027, "PBEsol": 0.027, "LAK": 0.027, "HSE06": 0.028}}, "structure_in_r²SCAN": {"conventional_cell": {"lengths_A": [5.8593, 5.8593, 4.5797], "angles_deg": [90.0, 90.0, 120.0]}, "primitive_vectors_A": [[5.8593, 0.0, 0.0], [-2.9296, 5.0743, 0.0], [0.0, 0.0, 4.5797]], "fractional_sites": [["Ba", 0.0, 0.0, 0.0], ["Ag", 0.3333, 0.6667, 0.0], ["Ag", 0.6667, 0.3333, 0.0], ["Ag", 0.5, 0.0, 0.5], ["Ag", 0.0, 0.5, 0.5], ["Ag", 0.5, 0.5, 0.5]]}, "notes_on_the_results": {"doubts": ["For a field along at least one axis, the Hall coefficient's sign depends on the scattering.", "In r²SCAN its ρλ differs 2.3-fold between directions, so a polycrystal's Hall coefficient can lie far from this mean."]}, "run_times": ["r²SCAN relaxation of the crystal, with a search for lower electronic states, in our DFT code (6 atoms): 44 s on 32 vCPUs (AMD EPYC).", "r²SCAN Fermi sheets at 295 K, with their orbits in a magnetic field, in our DFT code, in which at least one calculation stopped for want of memory: 74 s on 16 vCPUs (Intel Xeon).", "r²SCAN Fermi sheets at 295 K, with their orbits in a magnetic field, in our DFT code (6 atoms): 65 s on 16 vCPUs (AMD EPYC).", "r²SCAN Fermi sheets at 0 K, with their orbits in a magnetic field, in our DFT code, 2 runs (6 atoms): 103 to 121 s each on 16 vCPUs (Intel Xeon).", "PBEsol Fermi sheets at 295 K, with their orbits in a magnetic field, in our DFT code, in which at least one calculation stopped for want of memory: 30 s on 16 vCPUs (AMD EPYC).", "PBEsol Fermi sheets at 295 K, with their orbits in a magnetic field, in our DFT code (6 atoms): 56 s on 16 vCPUs (Intel Xeon).", "LAK Fermi sheets at 295 K, with their orbits in a magnetic field, in our DFT code, in which at least one calculation stopped for want of memory: 23 s on 16 vCPUs (AMD EPYC).", "LAK Fermi sheets at 295 K, with their orbits in a magnetic field, in our DFT code (6 atoms): 171 s on 16 vCPUs (Intel Xeon).", "HSE06 Fermi sheets at 295 K, with their orbits in a magnetic field, in our DFT code, in which at least one calculation stopped for want of memory: 135 s on 16 vCPUs (Intel Xeon).", "HSE06 Fermi sheets at 295 K, with their orbits in a magnetic field, in our DFT code (6 atoms): 144 s on 16 vCPUs (Intel Xeon).", "r²SCAN with spin–orbit coupling Fermi sheets at 295 K, with their orbits in a magnetic field, in our DFT code, in which at least one calculation stopped for want of memory: 117 s on 16 vCPUs (Intel Xeon).", "r²SCAN with spin–orbit coupling Fermi sheets at 295 K, with their orbits in a magnetic field, in our DFT code (6 atoms): 70 s on 16 vCPUs (AMD EPYC).", "r²SCAN Fermi sheets at 295 K, for the sum over their triangles, in our DFT code (6 atoms): 475 s on 16 vCPUs (AMD EPYC).", "PBEsol Fermi sheets at 295 K, for the sum over their triangles, in our DFT code (6 atoms): 36 s on 16 vCPUs (AMD EPYC).", "LAK Fermi sheets at 295 K, for the sum over their triangles, in our DFT code (6 atoms): 132 s on 16 vCPUs (AMD EPYC).", "HSE06 Fermi sheets at 295 K, for the sum over their triangles, in our DFT code, 2 runs (6 atoms): 120 to 416 s each on 16 vCPUs (AMD EPYC, Intel Xeon).", "r²SCAN with spin–orbit coupling Fermi sheets at 295 K, for the sum over their triangles, in our DFT code, in which at least one calculation stopped for want of memory: 55 s on 16 vCPUs (AMD EPYC).", "r²SCAN with spin–orbit coupling Fermi sheets at 295 K, for the sum over their triangles, in our DFT code (6 atoms): 58 s on 32 vCPUs (AMD EPYC)."]}